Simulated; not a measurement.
{"series": "CH3CH2OH* → CH3CH2O* + H* on Ru(0001)", "what_changes": "the layer that covers the face", "about": "These values are gathered from the members' own records, and the series may have further members that aren't given here. A pair of members is compared in the methods that have both. The methods disagree on it if two put it in opposite orders, each by more than any stated margin, and it's otherwise too close to tell if one is within that margin. Signs are counted likewise. A percentage is null where the mean size is within the margin. Agreement between methods doesn't show that they're right.", "quantities": [{"quantity": "the top above the free molecule, in eV", "methods_and_checks": ["Plane-wave PAW DFT. rev-vdW-DF2 made the structures and vibrations, from starts that learned potentials proposed, and r²SCAN+rVV10, optB88-vdW and RPBE are single points on those structures. optB88-vdW is close kin to rev-vdW-DF2, so their agreement shows little. RPBE has no dispersion, so it binds large fragments too weakly, to the slab and to each other. A star marks what is adsorbed. Energies are electronic, with no zero-point energy unless they say so. PET-MAD ran with D3 dispersion. A covered cell keeps its whole layer, and no barrier to getting through that is counted. Against 15 barriers of small molecules on Ru, Rh, Ir and NiAl, derived from measurements (three are those of functionals that match molecular beams, one of them RPBE), the mean absolute error was 0.41 eV (46% of the mean size) in rev-vdW-DF2, 0.50 (55%) in r²SCAN+rVV10, 0.35 (39%) in optB88-vdW and 0.16 (18%) in RPBE. On average rev-vdW-DF2 put the 7 from the gas 0.56 eV (77%) too low, the 5 splittings on the surface 0.29 eV (31%) too low and the 3 recombinations 0.28 eV (22%) too high. In rev-vdW-DF2, 29 differences between them of over 0.2 eV (0.87 on average) were 58% off, and 86% had the right sign. So rev-vdW-DF2 missed our pass mark (0.2 eV and 25%, with differences under 50% off and 85% right in sign). RPBE met it. Trends between faces are barely tested. No measured case had a halogen, a precursor or a large ligand, or was on Mo or a silicide. That check is of clean faces. Among spectators only two values were checked, water's binding among O on Ru and CO's barrier to burning among O on Rh (with 0.44 of a layer, against the measured 0.5), and the mean absolute error was 0.18 eV (20% of the mean size) in rev-vdW-DF2, 0.33 (37%) in r²SCAN+rVV10, 0.18 (21%) in optB88-vdW and 0.27 (30%) in RPBE. These are too few for a pass."], "members": [{"member": "none", "rev-vdW-DF2": -0.12, "r²SCAN+rVV10": -0.25, "optB88-vdW": -0.11, "RPBE": 0.83}, {"member": "cymene*, 1 in the cell, or 0.6 a nm² (cymene is p-cymene, C10H14)", "note": "Its own record lists doubts.", "rev-vdW-DF2": -0.24, "r²SCAN+rVV10": -0.36, "optB88-vdW": -0.25, "RPBE": 0.81}, {"member": "PhEt*, 2 in the cell, or 1.3 a nm² (PhEt is ethylbenzene, C8H10)", "note": "Its own record lists doubts.", "rev-vdW-DF2": -0.02, "r²SCAN+rVV10": -0.14, "optB88-vdW": -0.04, "RPBE": 1.04}, {"member": "cod*, 2 in the cell, or 1.3 a nm² (cod is 1,5-cyclooctadiene, C8H12)", "note": "Its own record lists doubts.", "rev-vdW-DF2": -0.13, "r²SCAN+rVV10": -0.21, "optB88-vdW": -0.11, "RPBE": 0.89}, {"member": "dmbd*, 2 in the cell, or 1.3 a nm² (dmbd is 2,3-dimethylbutadiene, C6H10)", "note": "Its own record lists doubts.", "rev-vdW-DF2": -0.06, "r²SCAN+rVV10": -0.18, "optB88-vdW": -0.08, "RPBE": 0.94}, {"member": "dmpd*, 2 in the cell, or 1.3 a nm² (dmpd is 2,4-dimethylpentadienyl, C7H11)", "note": "Its own record lists doubts.", "rev-vdW-DF2": -0.1, "r²SCAN+rVV10": -0.22, "optB88-vdW": -0.11, "RPBE": 0.86}, {"member": "hfac*, 2 in the cell, or 1.3 a nm² (hfac is hexafluoroacetylacetonate, C5HO2F6)", "note": "Its own record lists doubts.", "rev-vdW-DF2": -0.14, "r²SCAN+rVV10": -0.26, "optB88-vdW": -0.17, "RPBE": 0.95}, {"member": "(Cp)*, 3 in the cell, or 1.9 a nm² (Cp is cyclopentadienyl, C5H5)", "note": "Its own record lists doubts.", "rev-vdW-DF2": -0.16, "r²SCAN+rVV10": -0.28, "optB88-vdW": -0.18, "RPBE": 0.89}, {"member": "(EtCp)*, 3 in the cell, or 1.9 a nm² (EtCp is ethylcyclopentadienyl, C7H9)", "note": "Its own record lists doubts.", "rev-vdW-DF2": -0.06, "r²SCAN+rVV10": -0.14, "optB88-vdW": -0.13, "RPBE": 1.03}, {"member": "(MeCp)*, 3 in the cell, or 1.9 a nm² (MeCp is methylcyclopentadienyl, C6H7)", "note": "Its own record lists doubts.", "rev-vdW-DF2": -0.22, "r²SCAN+rVV10": -0.34, "optB88-vdW": -0.25, "RPBE": 0.87}, {"member": "chd*, 3 in the cell, or 1.9 a nm² (chd is 1,3-cyclohexadiene, C6H8)", "note": "Its own record lists doubts.", "rev-vdW-DF2": -0.13, "r²SCAN+rVV10": -0.09, "optB88-vdW": -0.23, "RPBE": 0.92}, {"member": "CH2CHCHCH2*, 2 in the cell, or 2.0 a nm²", "note": "Its own record lists doubts.", "rev-vdW-DF2": -0.1, "r²SCAN+rVV10": -0.17, "optB88-vdW": -0.16, "RPBE": 0.9}, {"member": "acac*, 4 in the cell, or 2.5 a nm² (acac is acetylacetonate, C5H7O2)", "note": "Its own record lists doubts.", "rev-vdW-DF2": 0.05, "r²SCAN+rVV10": -0.07, "optB88-vdW": -0.06, "RPBE": 1.0}, {"member": "CH2CHCH2*, 3 in the cell, or 2.9 a nm²", "note": "Its own record lists doubts.", "rev-vdW-DF2": -0.12, "r²SCAN+rVV10": -0.23, "optB88-vdW": -0.26, "RPBE": 0.98}, {"member": "PF3*, 3 in the cell, or 2.9 a nm²", "note": "Its own record lists doubts.", "r²SCAN+rVV10": -0.28, "optB88-vdW": -0.25, "RPBE": 0.88}, {"member": "tmm*, 3 in the cell, or 2.9 a nm² (tmm is trimethylenemethane, C4H6)", "rev-vdW-DF2": 0.41, "r²SCAN+rVV10": 0.27, "optB88-vdW": 0.38, "RPBE": 1.72}, {"member": "Me-amd*, 5 in the cell, or 3.1 a nm² (Me-amd is N,N'-dimethylacetamidinate, C4H9N2)", "note": "Its own record lists doubts.", "rev-vdW-DF2": 0.27, "r²SCAN+rVV10": 0.06, "optB88-vdW": 0.24, "RPBE": 1.93}, {"member": "C2H5*, 5 in the cell, or 4.9 a nm²", "note": "Its own record lists doubts. ", "rev-vdW-DF2": -0.17, "r²SCAN+rVV10": -0.3, "optB88-vdW": -0.19, "RPBE": 1.05}, {"member": "CH3*, 6 in the cell, or 5.9 a nm²", "note": "Its own record lists doubts.", "r²SCAN+rVV10": 0.19, "optB88-vdW": -0.04, "RPBE": 1.13}, {"member": "Cl*, 6 in the cell, or 5.9 a nm²", "note": "Its own record lists doubts.", "rev-vdW-DF2": -0.04, "r²SCAN+rVV10": -0.1, "optB88-vdW": -0.1, "RPBE": 0.9}, {"member": "CO*, 10 in the cell, or 9.8 a nm²", "note": "Its own record lists doubts.", "rev-vdW-DF2": -0.02, "r²SCAN+rVV10": -0.13, "optB88-vdW": -0.07, "RPBE": 1.42}, {"member": "O*, 10 in the cell, or 9.8 a nm²", "note": "Its own record lists doubts.", "rev-vdW-DF2": 0.04, "r²SCAN+rVV10": -0.09, "optB88-vdW": 0.03, "RPBE": 1.03}, {"member": "F*, 12 in the cell, or 11.8 a nm²", "rev-vdW-DF2": 0.48, "r²SCAN+rVV10": 0.52, "optB88-vdW": 0.45, "RPBE": 1.56}]}]}